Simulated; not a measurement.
{"formula": "MgTi2Co3", "space_group": "P4/mmm", "property": "Bader charges", "method": {"name": "r²SCAN, with Bader's analysis of the density", "program": "our DFT code", "known_error": "In our tests on over 100 crystals, our DFT code's and VASP's mean charges of an element differed by 0.01 e in the median, and by about 0.3 e at most, in perchlorates, where our DFT code's match a calculation with all the electrons."}, "notes": ["Sites are numbered by element in the order of the structure's list, and are given only where an element's atoms differ by 0.05 e or more.", "A Bader charge is not an oxidation state: in a salt it's usually smaller, and in an alloy it also counts how the atoms share the space.", "Our own script averages the atoms' charges, and gives any maximum of the density on a bond between two like atoms of a non-metal or metalloid to those atoms.", "Electrons between the atoms, as in an electride, count as an atom's unless the density has a maximum there.", "The remaining notes are on the crystal's structure and ground state.", "r²SCAN puts the magnetic metals Cr, Fe and Co too low in energy beside many of their compounds, so one that has been made can seem unstable, most of all where that element is among its competing phases.", "r²SCAN can give a metal moments that are too large, or that the real one lacks, and can choose the wrong order."], "structure": {"cell": {"a": 2.976, "c": 9.132}, "sites": [["Mg", "1a", 0, 0, 0], ["Ti", "2g", 0, 0, 0.3327], ["Co", "1d", 0.5, 0.5, 0.5], ["Co", "2h", 0.5, 0.5, 0.19]], "relaxed_in": "r²SCAN", "starting_structure": "a calculated one from the Open Quantum Materials Database"}, "values": {"mean_charges_e": {"Mg": 1.55, "Ti": 1.32, "Co": -1.4}, "charges_of_unlike_sites_e": {"Co1": -1.16, "Co2": -1.52}, "mean_basin_volumes_Å3": {"Mg": 5.6, "Ti": 9.6, "Co": 18.7}}, "ground_state": {"method": "r²SCAN", "program": "our DFT code", "energy_above_hull_meV_per_atom": 20, "magnetic_order": "ferromagnetic"}, "run_times": {"this_property": ["Our DFT code, r²SCAN single point with Bader charges (6 atoms, 1,152 k-points, spin-polarised): 73 s on 4 vCPUs (AMD EPYC)."]}}